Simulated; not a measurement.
{"formula": "Hg2SnI2", "space_group": "Cmmm", "property": "orbital make-up of the electronic states", "method": {"name": "r²SCAN+rVV10, with Löwdin's projections of the states", "program": "our DFT code", "known_error": "In our tests on 61 crystals, our DFT code and VASP agreed within 0.05 eV on a centre and 1 point on a share nine times in ten, but another choice of orbitals often changes a share by 10 to 60% of itself, and typically moves a centre by 0.1 eV, or by 0.3 for an early metal's d and 0.7 for a metal's p."}, "notes": ["Our DFT code projects the states on free atoms' orbitals, made orthogonal by Löwdin's method, and our own script averages over energy, so counts and shares are approximate.", "A shell's centre is the mean energy of the middle 80% of its filled states, over all its element's atoms, and its marks are the means around their 10% and 90% points. Its count includes its share of the bonds, so a formally empty shell has one too.", "Energies are from the Fermi level, and states are counted down to −17 eV. A shell may have gaps between its marks, so its centre is a mean and needn't be a level. Weight in a distant band can pull a mark far out, and the centre too.", "Densities of states are of both spins, and are converged to about 5%, except beside narrow peaks and in dips. Those at the Fermi level are averaged over about 0.1 eV, so beside a steep edge they take in its tail.", "The rest of the states lies in shells that aren't named, such as most elements' outer s, or in no orbital, as between the atoms. Most metals' empty p shells aren't projected on, so their neighbours' counts and shares take in part of that weight.", "These states are calculated without spin–orbit coupling, which would split Hg 5d, I 5p and Sn 5p."], "values": {"filled_shells": {"Hg 5d": {"electrons_per_atom": 10.0, "centre_eV": -6.62, "lower_mark_eV": -7.4, "upper_mark_eV": -6.2}, "Sn 5s": {"electrons_per_atom": 1.9, "centre_eV": -6.49, "lower_mark_eV": -9.2, "upper_mark_eV": -1.0}, "Sn 5p": {"electrons_per_atom": 2.1, "centre_eV": null, "lower_mark_eV": null, "upper_mark_eV": -1.7}, "I 5p": {"electrons_per_atom": 5.4, "centre_eV": -2.73, "lower_mark_eV": -4.9, "upper_mark_eV": -1.5}}, "states_at_the_fermi_level_per_eV_per_atom": 0.071, "mean_states_per_eV_per_atom_in_ranges_from_the_fermi_level": {"−1.5 to 0 eV": 0.26, "−0.3 to 0 eV": 0.085, "0 to 0.3 eV": 0.079, "0 to 1.5 eV": 0.15}, "shares_at_the_fermi_level_percent": {"Sn 5p": 35, "I 5p": 15, "Sn 5s": 9, "Hg 5d": 1, "the rest": 39}, "states_at_the_fermi_level_per_eV_per_atom_of_its_element": {"Hg 5d": 0.002, "Sn 5s": 0.032, "Sn 5p": 0.12, "I 5p": 0.027}}, "structure": {"cell": {"a": 8.548, "b": 9.57, "c": 4.402}, "sites": [["Hg", "4g", 0.3358, 0, 0], ["Sn", "2a", 0, 0, 0], ["I", "4j", 0, 0.2312, 0.5]], "relaxed_in": "r²SCAN+rVV10", "starting_structure": "a calculated one from the Alexandria database"}, "ground_state": {"method": "r²SCAN+rVV10", "program": "our DFT code", "energy_above_hull_meV_per_atom": 62, "magnetic_order": "none"}, "notes_on_the_results": {"notes": ["Part of Sn 5p lies far down, among the s bands, which pull its lower mark down to −9.8 eV, and can pull its centre too, which comes out at −3.80 eV, so neither is given as a value.", "Within 1.5 eV of the Fermi level the density of states, per eV and atom and averaged over about 0.1 eV, is highest (0.62) at the lower end of that range. Within 1.5 eV of the Fermi level it is lowest (0.035) at −0.05 eV."]}, "run_times": {"this_property": ["Our DFT code, r²SCAN+rVV10 single point with density of states (5 atoms, 288 k-points, 1,815-point k-mesh for the density of states): 14 s on 16 vCPUs (Intel Xeon)."]}}